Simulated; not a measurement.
{"series": "Ions by the loss of NCO from SiHₙ(NCO), in the gas", "what_changes": "the number of H ligands, n", "about": "These values are gathered from the members' own records, and the series may have further members that aren't given here. A pair of members is compared in the methods that have both. The methods disagree on it if two put it in opposite orders, each by more than any stated margin, and it's otherwise too close to tell if one is within that margin. Signs are counted likewise. A percentage is null where the mean size is within the margin. Agreement between methods doesn't show that they're right.", "quantities": [{"quantity": "the threshold at 0 K of dissociative attachment, with the electron on what is lost, in eV", "methods_and_checks": ["A threshold is the least energy that an electron has to bring for the parts at rest, with no barrier or resonance calculated, and a negative one means that the step gives out energy. Single points in PySCF, in a triple-zeta basis with diffuse functions (quadruple zeta for CCSD(T)), on ωB97X-D3(BJ) structures, with a shared spin–orbit shift and, unless the value is vertical, zero-point energy. A member may never have been made. Each ion has the lowest form that any start reached. Other isomers weren't searched for, and may lie lower. Thresholds of attachment aren't checked against measurements."], "members": [{"member": "e⁻ + Si(NCO) → Si + NCO⁻", "ωB97M-V": 1.23, "PBE0-D3(BJ)": 1.29, "r²SCAN-D4": 1.3, "B2GP-PLYP-D3(BJ)": 1.17, "CCSD(T)": 1.05}, {"member": "e⁻ + SiH(NCO) → SiH + NCO⁻", "ωB97M-V": 1.27, "PBE0-D3(BJ)": 1.25, "r²SCAN-D4": 1.25, "B2GP-PLYP-D3(BJ)": 1.19, "CCSD(T)": 1.12}, {"member": "e⁻ + SiH2(NCO) → SiH2 + NCO⁻", "ωB97M-V": 0.39, "PBE0-D3(BJ)": 0.77, "r²SCAN-D4": 0.9, "B2GP-PLYP-D3(BJ)": 0.59, "CCSD(T)": 0.38}, {"member": "e⁻ + SiH3(NCO) → SiH3 + NCO⁻", "ωB97M-V": 1.5, "PBE0-D3(BJ)": 1.44, "r²SCAN-D4": 1.39, "B2GP-PLYP-D3(BJ)": 1.46, "CCSD(T)": 1.38}], "agreement": {"margin": 0.05, "all methods": {"on_each_member's_sign": {"agree": 4, "disagree": 0}, "on_each_pair's_order": {"agree": 5, "disagree": 0, "too_close_to_tell": 1}}, "PBE0-D3(BJ) against ωB97M-V": {"on_each_member's_sign": {"agree": 4, "disagree": 0}, "on_each_pair's_order": {"agree": 5, "disagree": 0, "too_close_to_tell": 1}, "mean_difference": 0.09, "mean_absolute_difference_as_percent_of_the_mean_size": 11.8, "mean_absolute_difference_in_changes_between_members_as_percent_of_their_mean_size": 41.5}, "r²SCAN-D4 against ωB97M-V": {"on_each_member's_sign": {"agree": 4, "disagree": 0}, "on_each_pair's_order": {"agree": 5, "disagree": 0, "too_close_to_tell": 1}, "mean_difference": 0.112, "mean_absolute_difference_as_percent_of_the_mean_size": 16.2, "mean_absolute_difference_in_changes_between_members_as_percent_of_their_mean_size": 57.9}, "B2GP-PLYP-D3(BJ) against ωB97M-V": {"on_each_member's_sign": {"agree": 4, "disagree": 0}, "on_each_pair's_order": {"agree": 5, "disagree": 0, "too_close_to_tell": 1}, "mean_difference": 0.005, "mean_absolute_difference_as_percent_of_the_mean_size": 8.7, "mean_absolute_difference_in_changes_between_members_as_percent_of_their_mean_size": 25.5}, "CCSD(T) against ωB97M-V": {"on_each_member's_sign": {"agree": 4, "disagree": 0}, "on_each_pair's_order": {"agree": 5, "disagree": 0, "too_close_to_tell": 1}, "mean_difference": -0.115, "mean_absolute_difference_as_percent_of_the_mean_size": 10.5, "mean_absolute_difference_in_changes_between_members_as_percent_of_their_mean_size": 16.0}}}, {"quantity": "the threshold at 0 K of dissociative ionisation, in eV", "methods_and_checks": ["A threshold is the least energy that an electron has to bring for the parts at rest, with no barrier or resonance calculated, and a negative one means that the step gives out energy. Single points in PySCF, in a triple-zeta basis with diffuse functions (quadruple zeta for CCSD(T)), on ωB97X-D3(BJ) structures, with a shared spin–orbit shift and, unless the value is vertical, zero-point energy. A member may never have been made. Each ion has the lowest form that any start reached. Other isomers weren't searched for, and may lie lower. The check that follows covers only the members that are marked as within it. On 16 measured thresholds of dissociative ionisation (of halomethanes, three hydrides and three carbonyls), ωB97M-V is off by a mean of 0.25 eV (2.1%), which passes the limit of 3% that was set beforehand, as do its trends."], "members": [{"member": "e⁻ + Si(NCO) → Si⁺ + NCO + 2 e⁻", "ωB97M-V": 12.61, "PBE0-D3(BJ)": 12.9, "r²SCAN-D4": 12.95, "B2GP-PLYP-D3(BJ)": 12.76, "CCSD(T)": 12.74}, {"member": "e⁻ + SiH(NCO) → SiH⁺ + NCO + 2 e⁻", "ωB97M-V": 12.48, "PBE0-D3(BJ)": 12.74, "r²SCAN-D4": 12.81, "B2GP-PLYP-D3(BJ)": 12.65, "CCSD(T)": 12.61}, {"member": "e⁻ + SiH2(NCO) → SiH2⁺ + NCO + 2 e⁻", "ωB97M-V": 12.92, "PBE0-D3(BJ)": 13.12, "r²SCAN-D4": 13.12, "B2GP-PLYP-D3(BJ)": 13.08, "CCSD(T)": 13.07}, {"member": "e⁻ + SiH3(NCO) → SiH3⁺ + NCO + 2 e⁻", "ωB97M-V": 12.96, "PBE0-D3(BJ)": 13.07, "r²SCAN-D4": 13.08, "B2GP-PLYP-D3(BJ)": 13.08, "CCSD(T)": 13.05}], "agreement": {"margin": 0.05, "all methods": {"on_each_member's_sign": {"agree": 4, "disagree": 0}, "on_each_pair's_order": {"agree": 5, "disagree": 0, "too_close_to_tell": 1}}, "PBE0-D3(BJ) against ωB97M-V": {"on_each_member's_sign": {"agree": 4, "disagree": 0}, "on_each_pair's_order": {"agree": 5, "disagree": 0, "too_close_to_tell": 1}, "mean_difference": 0.215, "mean_absolute_difference_as_percent_of_the_mean_size": 1.7, "mean_absolute_difference_in_changes_between_members_as_percent_of_their_mean_size": 34.3}, "r²SCAN-D4 against ωB97M-V": {"on_each_member's_sign": {"agree": 4, "disagree": 0}, "on_each_pair's_order": {"agree": 5, "disagree": 0, "too_close_to_tell": 1}, "mean_difference": 0.247, "mean_absolute_difference_as_percent_of_the_mean_size": 1.9, "mean_absolute_difference_in_changes_between_members_as_percent_of_their_mean_size": 45.1}, "B2GP-PLYP-D3(BJ) against ωB97M-V": {"on_each_member's_sign": {"agree": 4, "disagree": 0}, "on_each_pair's_order": {"agree": 5, "disagree": 0, "too_close_to_tell": 1}, "mean_difference": 0.15, "mean_absolute_difference_as_percent_of_the_mean_size": 1.2, "mean_absolute_difference_in_changes_between_members_as_percent_of_their_mean_size": 9.1}, "CCSD(T) against ωB97M-V": {"on_each_member's_sign": {"agree": 4, "disagree": 0}, "on_each_pair's_order": {"agree": 5, "disagree": 0, "too_close_to_tell": 1}, "mean_difference": 0.125, "mean_absolute_difference_as_percent_of_the_mean_size": 1.0, "mean_absolute_difference_in_changes_between_members_as_percent_of_their_mean_size": 10.3}}}, {"quantity": "the threshold at 0 K of dissociative attachment, with the electron on what remains, in eV", "methods_and_checks": ["A threshold is the least energy that an electron has to bring for the parts at rest, with no barrier or resonance calculated, and a negative one means that the step gives out energy. Single points in PySCF, in a triple-zeta basis with diffuse functions (quadruple zeta for CCSD(T)), on ωB97X-D3(BJ) structures, with a shared spin–orbit shift and, unless the value is vertical, zero-point energy. A member may never have been made. Each ion has the lowest form that any start reached. Other isomers weren't searched for, and may lie lower. Thresholds of attachment aren't checked against measurements."], "members": [{"member": "e⁻ + Si(NCO) → Si⁻ + NCO", "ωB97M-V": 3.43, "PBE0-D3(BJ)": 3.26, "r²SCAN-D4": 3.13, "B2GP-PLYP-D3(BJ)": 3.51, "CCSD(T)": 3.22}, {"member": "e⁻ + SiH(NCO) → SiH⁻ + NCO", "ωB97M-V": 3.62, "PBE0-D3(BJ)": 3.31, "r²SCAN-D4": 3.14, "B2GP-PLYP-D3(BJ)": 3.64, "CCSD(T)": 3.45}, {"member": "e⁻ + SiH2(NCO) → SiH2⁻ + NCO", "ωB97M-V": 2.89, "PBE0-D3(BJ)": 2.94, "r²SCAN-D4": 2.88, "B2GP-PLYP-D3(BJ)": 3.15, "CCSD(T)": 2.9}, {"member": "e⁻ + SiH3(NCO) → SiH3⁻ + NCO", "ωB97M-V": 3.54, "PBE0-D3(BJ)": 3.54, "r²SCAN-D4": 3.47, "B2GP-PLYP-D3(BJ)": 3.82, "CCSD(T)": 3.59}], "agreement": {"margin": 0.05, "all methods": {"on_each_member's_sign": {"agree": 4, "disagree": 0}, "on_each_pair's_order": {"agree": 4, "disagree": 1, "too_close_to_tell": 1}}, "PBE0-D3(BJ) against ωB97M-V": {"on_each_member's_sign": {"agree": 4, "disagree": 0}, "on_each_pair's_order": {"agree": 4, "disagree": 1, "too_close_to_tell": 1}, "mean_difference": -0.108, "mean_absolute_difference_as_percent_of_the_mean_size": 3.9, "mean_absolute_difference_in_changes_between_members_as_percent_of_their_mean_size": 54.3}, "r²SCAN-D4 against ωB97M-V": {"on_each_member's_sign": {"agree": 4, "disagree": 0}, "on_each_pair's_order": {"agree": 4, "disagree": 1, "too_close_to_tell": 1}, "mean_difference": -0.215, "mean_absolute_difference_as_percent_of_the_mean_size": 6.4, "mean_absolute_difference_in_changes_between_members_as_percent_of_their_mean_size": 71.3}, "B2GP-PLYP-D3(BJ) against ωB97M-V": {"on_each_member's_sign": {"agree": 4, "disagree": 0}, "on_each_pair's_order": {"agree": 5, "disagree": 1}, "mean_difference": 0.16, "mean_absolute_difference_as_percent_of_the_mean_size": 4.7, "mean_absolute_difference_in_changes_between_members_as_percent_of_their_mean_size": 41.7}, "CCSD(T) against ωB97M-V": {"on_each_member's_sign": {"agree": 4, "disagree": 0}, "on_each_pair's_order": {"agree": 5, "disagree": 1}, "mean_difference": -0.08, "mean_absolute_difference_as_percent_of_the_mean_size": 3.3, "mean_absolute_difference_in_changes_between_members_as_percent_of_their_mean_size": 41.7}}}]}